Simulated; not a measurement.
{"formula": "Ti6IrSn", "space_group": "Pm-3", "property": "Mössbauer parameters", "of": {"nucleus": "193Ir"}, "method": {"name": "r²SCAN", "program": "dft", "known_error": "These runs use the DFT code's usual PAW data, as the ground state did."}, "notes": ["The hyperfine field rests on the calculated magnetic order, leaves out its orbital and dipolar parts, which can be as large, and isn't given as a value. It has hardly been tested at this nucleus, and may be several times off.", "Spin–orbit coupling is left out, which can move the gradients at and beside Ir and Sn. In our tests it moved some heavy elements' by next to nothing, and Bi's in Bi₂Se₃ by over half.", "The gradients are those of the magnetic state, whose order, uneven filling of the orbitals or slight distortion can give a site a gradient or an asymmetry that the structure's symmetry forbids."], "caution": "The crystal's structure or ground state is in some doubt; see the notes after the results.", "values": {"sites": {"Ir": {"isomer_shift_mm_per_s": 1.71, "quadrupole_splitting_mm_per_s": 0.01, "Vzz_1e21_V_per_m2": 0.035, "asymmetry": 0, "Vzz_axis": "along ⟨111⟩", "contact_hyperfine_field_T": null}}}, "structure": {"cell": {"a": 5.106}, "sites": [["Ti", "6f", 0.2367, 0, 0.5], ["Ir", "1a", 0, 0, 0], ["Sn", "1b", 0.5, 0.5, 0.5]], "relaxed_in": "r²SCAN", "starting_structure": "a calculated one from the Open Quantum Materials Database"}, "ground_state": {"method": "r²SCAN", "program": "dft", "energy_above_hull_meV_per_atom": 36, "magnetic_order": "antiferromagnetic", "kind_of_order_is_decided_in_this_method": false}, "notes_on_the_results": {"notes": ["The parameters are for atoms at rest. Velocities are for the γ ray of 73 keV. The splitting has the sign of eQVzz, for the ground level's tabulated quadrupole moment Q of +751 mb (Stone, IAEA, INDC(NDS)-0833, 2021).", "At Ir the calculation gives a contact hyperfine field of zero.", "By Löwdin's projections in the DFT code, Ir's d orbitals hold 7.97 electrons, and dxy + dx²−y² − (dxz + dyz)/2 − dz² is 0.00, with z along the axis of Vzz. These counts move charge from anions to cations, so they compare only between sites with like neighbours, and to about 0.03 electron. A positive imbalance makes Vzz more positive, but uneven p orbitals, which aren't counted, often outweigh it.", "The isomer shift is against Ir metal, from the density at the nucleus by a straight line that is fitted to the measured shifts of 7 sites. So few sites make the known error itself unsure, and five of them are complex ions, which we calculated in salts of our own choice.", "The structure's symmetry would allow no gradient at Ir, but the magnetic order, or a distortion too slight to be shown, breaks that symmetry.", "The remaining notes are on the crystal's structure and ground state.", "The magnetic order is undecided, since the lowest states are too close to rank with confidence. DFT often gives a metal weak moments that the real one lacks, so this one's may not be real."]}, "run_times": {"this_property": ["r²SCAN single point with electric field gradients (16 atoms, 9×9×9 k-mesh, spin-polarised): 10 min on 4 vCPUs (Intel Xeon).", "r²SCAN single point with electric field gradients on a coarser k-mesh as a check (16 atoms, 7×7×7 k-mesh, spin-polarised): 7.0 min on 4 vCPUs (Intel Xeon).", "r²SCAN single point (16 atoms, 7×7×7 k-mesh, spin-polarised): 34 s on 16 vCPUs (AMD EPYC).", "Together these used 79 vCPU-minutes."]}}